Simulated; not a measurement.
{"formula": "Li2O2", "space_group": "P-62m", "property": "band gap", "method": {"name": "HSE06, without phonons or spin–orbit coupling, but for the values that name the coupling", "program": "dft"}, "caution": "The crystal's structure or ground state is in some doubt; see the notes after the results.", "structure": {"cell": {"a": 5.306, "c": 3.953}, "sites": [["Li", "3f", 0.311, 0, 0], ["Li", "3g", 0.6449, 0, 0.5], ["O", "2e", 0, 0, 0.3097], ["O", "4h", "1/3", "2/3", 0.1917]], "relaxed_in": "r²SCAN", "starting_structure": "a guess, made by putting other elements into another crystal's structure, and relaxing or resizing it with learned potentials"}, "values": {"band_gap_eV": 4.23, "gap_type": "indirect", "valence_top_at": "Γ", "conduction_bottom_at": "A", "least_direct_gap_eV": 5.2, "least_direct_gap_at": "A", "band_gap_with_spin_orbit_eV": 4.22}, "measured": ["Measured on Li2O2 (P63/mmc): optical gap 3.0 eV (powder, 295 K, UV/Vis diffuse reflectance)."], "ground_state": {"method": "r²SCAN", "program": "dft", "energy_above_hull_meV_per_atom": 14, "band_gap_eV": 2.61, "magnetic_order": "none"}, "notes_on_the_results": {"notes": ["The gap with spin–orbit coupling is HSE06's, less the 0.01 eV that the coupling takes from the gap in r²SCAN on this structure.", "The remaining notes are on the crystal's structure and ground state.", "The crystal lies 14 meV per atom above another structure of this formula, one from the Materials Project in space group P6_3/mmc."], "on_the_method": {"known_error": "In our tests on crystals other than halides to which it gave 4 to 6 eV, HSE06 missed 14 measured band gaps by 0.4 eV on average, nearly always too narrow, and 28 edges of absorption by as much, either way."}}, "run_times": {"this_property": ["HSE06 single point with band energies (12 atoms, 150 k-points, bands at 4 k-points): 8 s on 16 vCPUs (AMD EPYC).", "r²SCAN+SOC single point with band energies (12 atoms, 150 k-points, with a search for the band edges over many further k-points): 8 s on 16 vCPUs (AMD EPYC).", "Together these used 4.3 vCPU-minutes.", "Of these, the runs added for a study of the band edges with spin–orbit coupling (methods run: r²SCAN+SOC) used 2.1 vCPU-minutes.", "A calculation may also rest on runs that weren't added for it."]}}